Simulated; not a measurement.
{"material": "amorphous C₅₀Si₅₀ at 2.591 g/cm³", "family": "covalent amorphous films", "design": {"base": "C", "second": "Si", "second_percent": 50, "third": null, "third_percent": 0, "fourth": null, "fourth_percent": 0, "packing": 100}, "nominal_atomic_percent": {"C": 50.0, "Si": 50.0}, "method": "One cell of this glass, which learned potentials quenched from the melt and DFT then relaxed. One cell's values scatter about the glass's. Springs hindered gas molecules from forming while it was hot, and where there is Si they also hinder any O from bonding to C or H. The density is an input. So fast a quench leaves far more dangling bonds than a real film has, and the composition may really crystallise or unmix. VASP then calculated the cells in r²SCAN+rVV10 at one k-point, without spin. A cell counts as relaxed if no force is over 0.15 eV/Å. A learned potential proposes how the ions follow a strain or a field, and directions in which it slides are pinned. That can leave one cell's modulus a fifth too high. The moduli are Voigt's averages, an upper bound. Neighbours are counted within 0.4 Å of the sum of their covalent radii but not across four-membered rings, and their means are over the atoms other than hydrogen. The mean bond length averages each kind of bond's median, and leaves out bonds to hydrogen. The formation energy is from the elements' crystals and molecules, whose runs had their own cutoff and k-meshes, with no correction. The electrons' responses are plain r²SCAN's. The spectrum is of independent electrons on a finer mesh, with the empty bands raised by HSE06's shift. The index is at 633 nm, from ε∞ in a finite field, with that spectrum's dispersion. A defect's absorption can pull a cell's index below √ε∞.", "check_against_measurements": {"summary": "Against measurements on deposited films, at their measured densities, this method's mean error, and its root-mean-square error in a change, were: Young's modulus 15% high and 31% (9 cases, and 4 with no value); index 31% high and 76% (10 cases, and 7 with no value); dielectric constant κ 4% low and 23% (13 cases, and 1 with no value). Over amorphous materials of all sorts, they were 1% high and 2% for 50 bond lengths, and 1% high and 13% for 53 coordination numbers. The index did no better than predicting no change. No formation energy or thermal conductivity was compared.", "properties": {"Young's modulus": {"bar": "missed, with an error in a change of 31%, against a bar of 22% and 143% for predicting no change", "least_change_taken_as_resolved": "37%"}, "dielectric constant κ": {"bar": "missed, with an error in a change of 23%, against a bar of 15% and 40% for predicting no change", "least_change_taken_as_resolved": "27%"}, "mean bond length": {"bar": "missed, with an error in a change of 2.7% among films, against a bar of 2% and 22% for predicting no change", "least_change_taken_as_resolved": "4%"}, "mean coordination number": {"bar": "missed, with an error in a change of 13% (15% among films), against a bar of 10% and 69% for predicting no change", "least_change_taken_as_resolved": "17%"}}, "failed": {"refractive index": "an error in a change of 76%, against a bar of 3.5% and 18% for predicting no change"}}, "atoms_in_the_cell": {"C": 50, "Si": 50}, "density_g_per_cm3": 2.591, "youngs_modulus_gpa": 240.1, "mean_coordination": 3.84, "mean_bond_length_angstrom": 1.942, "formation_energy_ev_per_atom": 0.223, "pressure_gpa": -13.571, "static_dielectric_constant": 12.871, "refractive_index": 2.975, "bulk_modulus_gpa": 103.328, "shear_modulus_gpa": 107.889, "electronic_dielectric_constant": 8.064, "hse06_gap_between_levels_at_gamma_ev": 0.727, "failures": [], "structure_from_the_learned_potential": {"cubic_cell_side_angstrom": 10.871, "positions_angstrom": {"C": [[2.533, 0.925, 1.595], [6.613, 3.023, 2.27], [0.564, 0.218, 3.727], [6.393, 9.807, 10.437], [0.32, 2.925, 2.11], [1.126, 8.761, 2.383], [10.358, 0.326, 6.71], [4.375, 2.286, 4.158], [10.158, 8.033, 7.331], [5.198, 0.563, 1.399], [8.05, 1.556, 0.021], [3.645, 6.873, 2.779], [0.784, 5.731, 1.821], [3.644, 10.067, 3.685], [5.863, 5.865, 7.885], [9.222, 8.749, 4.488], [3.002, 7.218, 8.4], [3.311, 4.867, 6.157], [8.103, 10.398, 2.074], [7.901, 6.145, 6.1], [0.413, 7.841, 10.302], [3.342, 4.235, 9.055], [5.643, 5.315, 3.902], [6.415, 6.099, 0.923], [3.533, 3.965, 1.605], [3.361, 9.227, 0.069], [9.165, 9.982, 9.379], [8.565, 6.76, 9.171], [8.545, 3.602, 8.266], [7.232, 8.845, 7.096], [6.206, 10.729, 5.365], [6.775, 0.898, 8.164], [10.725, 10.751, 0.524], [5.901, 3.056, 10.207], [9.047, 0.539, 6.468], [8.776, 4.619, 0.46], [1.409, 10.056, 8.606], [3.61, 1.242, 9.453], [7.385, 2.894, 5.311], [4.306, 9.782, 7.831], [6.283, 8.532, 2.868], [9.217, 7.801, 1.257], [0.597, 2.064, 8.913], [2.372, 1.248, 6.354], [4.765, 7.745, 5.598], [5.328, 5.881, 10.807], [8.602, 4.648, 3.252], [1.617, 9.178, 5.702], [0.465, 5.237, 8.329], [4.962, 2.659, 6.979]], "Si": [[8.0, 10.023, 5.678], [5.814, 1.855, 5.362], [8.25, 6.491, 0.17], [2.55, 5.531, 2.031], [7.996, 2.106, 7.031], [7.453, 4.594, 1.76], [4.915, 9.079, 9.731], [4.61, 4.434, 7.476], [7.604, 0.111, 9.693], [2.301, 2.66, 9.677], [3.989, 0.836, 2.829], [6.426, 9.995, 1.435], [4.988, 3.667, 3.004], [0.295, 9.241, 4.114], [3.441, 8.36, 6.874], [1.079, 10.654, 1.916], [8.595, 8.533, 8.345], [7.998, 3.292, 10.115], [6.341, 1.934, 0.818], [2.269, 5.475, 8.056], [3.682, 0.24, 0.255], [2.165, 10.779, 4.914], [2.942, 0.198, 8.046], [9.2, 7.478, 5.865], [2.008, 2.692, 1.248], [5.285, 1.96, 8.736], [7.779, 5.454, 7.958], [0.257, 7.393, 1.319], [10.374, 1.72, 3.171], [9.159, 0.676, 1.222], [0.42, 9.525, 7.066], [4.155, 6.115, 4.781], [9.918, 9.115, 10.858], [8.284, 8.73, 2.749], [2.034, 8.554, 9.67], [5.997, 10.312, 7.22], [0.082, 0.247, 9.532], [0.651, 1.771, 7.019], [2.983, 8.63, 2.387], [8.176, 2.787, 3.581], [3.453, 2.783, 5.827], [5.574, 6.802, 2.534], [7.413, 4.891, 4.737], [4.471, 4.286, 10.646], [10.5, 6.776, 8.854], [5.249, 9.315, 4.374], [6.322, 7.227, 6.591], [10.246, 4.504, 1.883], [4.877, 6.824, 9.25], [10.512, 3.633, 8.209]]}}, "structure_relaxed_by_dft": {"cubic_cell_side_angstrom": 10.871, "positions_angstrom": {"C": [[2.521, 0.928, 1.599], [6.62, 3.014, 2.275], [0.609, 0.222, 3.756], [6.418, 9.79, 10.436], [0.295, 2.903, 2.139], [1.119, 8.776, 2.381], [10.366, 0.301, 6.693], [4.355, 2.291, 4.169], [10.176, 8.026, 7.331], [5.183, 0.577, 1.404], [8.025, 1.567, 10.866], [3.639, 6.88, 2.748], [0.763, 5.728, 1.866], [3.654, 10.062, 3.679], [5.872, 5.859, 7.885], [9.25, 8.743, 4.49], [2.988, 7.225, 8.392], [3.294, 4.867, 6.175], [8.099, 10.43, 2.098], [7.907, 6.15, 6.084], [0.416, 7.838, 10.303], [3.336, 4.234, 9.056], [5.647, 5.304, 3.899], [6.457, 6.092, 0.838], [3.52, 3.968, 1.613], [3.358, 9.222, 0.079], [9.189, 10.008, 9.365], [8.581, 6.765, 9.162], [8.534, 3.608, 8.264], [7.219, 8.847, 7.098], [6.203, 10.733, 5.356], [6.77, 0.906, 8.164], [10.711, 10.774, 0.536], [5.879, 3.089, 10.214], [9.047, 0.536, 6.464], [8.778, 4.619, 0.451], [1.412, 10.064, 8.615], [3.594, 1.25, 9.464], [7.384, 2.897, 5.302], [4.295, 9.783, 7.834], [6.303, 8.51, 2.853], [9.219, 7.812, 1.248], [0.58, 2.058, 8.911], [2.385, 1.237, 6.357], [4.767, 7.745, 5.596], [5.363, 5.874, 10.801], [8.618, 4.638, 3.241], [1.667, 9.153, 5.726], [0.468, 5.235, 8.331], [4.972, 2.646, 6.983]], "Si": [[7.994, 10.012, 5.691], [5.806, 1.855, 5.363], [8.294, 6.504, 0.144], [2.531, 5.531, 2.058], [8.0, 2.108, 7.032], [7.47, 4.579, 1.766], [4.921, 9.085, 9.733], [4.611, 4.414, 7.482], [7.598, 0.099, 9.676], [2.281, 2.659, 9.664], [3.979, 0.84, 2.834], [6.415, 10.015, 1.422], [4.987, 3.655, 3.017], [0.323, 9.231, 4.129], [3.412, 8.364, 6.851], [1.064, 10.676, 1.937], [8.605, 8.534, 8.335], [7.981, 3.31, 10.107], [6.325, 1.941, 0.809], [2.261, 5.484, 8.048], [3.664, 0.239, 0.257], [2.208, 10.763, 4.933], [2.938, 0.204, 8.043], [9.221, 7.468, 5.862], [1.994, 2.689, 1.234], [5.271, 1.958, 8.747], [7.794, 5.461, 7.95], [0.26, 7.398, 1.32], [10.477, 1.779, 3.359], [9.112, 0.635, 1.137], [0.433, 9.521, 7.064], [4.157, 6.097, 4.818], [9.927, 9.116, 10.842], [8.297, 8.733, 2.742], [2.035, 8.558, 9.655], [5.981, 10.319, 7.218], [0.1, 0.263, 9.528], [0.622, 1.786, 6.981], [2.989, 8.655, 2.349], [8.164, 2.763, 3.579], [3.442, 2.787, 5.846], [5.548, 6.768, 2.556], [7.407, 4.873, 4.746], [4.412, 4.269, 10.687], [10.508, 6.775, 8.844], [5.252, 9.304, 4.373], [6.323, 7.232, 6.587], [10.205, 4.503, 1.921], [4.872, 6.852, 9.194], [10.511, 3.627, 8.198]]}}, "run_times": ["melt and quenches on learned NEPs in LAMMPS, and an anneal on PET-MAD-S 1.6, 6 runs (100 atoms): 2,509 to 3,998 s each on 4 vCPUs (AMD EPYC, Intel Xeon).", "r²SCAN+rVV10 relaxation in VASP, 5 runs (100 atoms): 303 to 1,080 s each on 16 vCPUs (AMD EPYC, Intel Xeon).", "r²SCAN response to a field in VASP, with no result: 94 s on 16 vCPUs (AMD EPYC).", "r²SCAN+rVV10 elastic constants in VASP, 5 runs (100 atoms): 445 to 1,063 s each on 16 vCPUs (AMD EPYC, Intel Xeon).", "HSE06 levels in VASP, 3 runs (100 atoms): 75 to 679 s each on 16 vCPUs (AMD EPYC).", "r²SCAN optical spectrum in VASP, 3 runs (100 atoms): 379 to 546 s each on 16 vCPUs (AMD EPYC).", "r²SCAN response to a field in VASP, 2 runs (100 atoms): 1,049 to 1,694 s each on 16 vCPUs (AMD EPYC).", "r²SCAN+rVV10 force constants in VASP, 2 runs (100 atoms): 619 to 676 s each on 16 vCPUs (AMD EPYC, Intel Xeon)."]}